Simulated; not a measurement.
{"formula": "Zn2SnSe4", "space_group": "I-42m", "property": "refractive index and optical absorption", "method": {"name": "r²SCAN+rVV10 by independent particles, moved to HSE06's gap, without excitons, local fields, phonons or spin–orbit coupling", "program": "dft", "known_error": "In our tests on 54 crystals with direct gaps over 1.2 eV, it missed the refractive index measured below the gap by 3% on average, while Abbe numbers were about a quarter too high, and absorption near the edge was often only half the measured."}, "notes": ["The onsets share the error of HSE06's gap. In our tests on 150 semiconductors to which it gave 1 to 4 eV, HSE06 missed the measured gap by 0.3 eV on average, and was up to about 1 eV too narrow in ionic ones.", "The remaining notes are on the crystal's structure and ground state.", "The gap in r²SCAN+rVV10 is typically 20 to 30% too narrow, by our tests.", "With spin–orbit coupling a gap in r²SCAN+rVV10 is usually too narrow, so it needn't be nearer the real one than the gap without."], "caution": "Some of these results are doubtful; see the notes after them.", "values": {"refractive_index_at_long_wavelengths": 2.66, "electronic_permittivity": 7.05, "refractive_index_at_589_nm": 3.05, "refractive_index_at_589_nm_by_polarisation": {"across c": 3.08, "along c": 3.0}, "birefringence_at_long_wavelengths": 0.039, "birefringence_at_589_nm": 0.086, "abbe_number": null, "onset_of_direct_absorption_at_1_per_μm_eV": 2.0, "onset_above_band_gap_eV": 0.05, "onset_of_direct_absorption_at_10_per_μm_eV": 2.71, "direct_absorption_at_589_nm_per_μm": 2.9, "efficiency_of_an_ideal_solar_cell_0.5_μm_thick_by_direct_absorption_percent": 22.1}, "structure": {"cell": {"a": 5.627, "c": 11.143}, "sites": [["Zn", "4d", 0, 0.5, 0.25], ["Sn", "2a", 0, 0, 0], ["Se", "8i", 0.229, 0.229, 0.378]], "relaxed_in": "r²SCAN+rVV10", "starting_structure": "a calculated one, made by putting other elements into a structure from the Materials Project or the Crystallography Open Database and relaxing it with the learned potential PET-OMat"}, "ground_state": {"method": "r²SCAN+rVV10", "program": "dft", "energy_above_hull_meV_per_atom": 25, "magnetic_order": "none"}, "notes_on_the_results": {"notes": ["Every transition is moved up by 0.53 eV, which makes the least direct gap 1.95 eV, as in HSE06. That is also its band gap.", "The transition across r²SCAN+rVV10's least direct gap, at Γ, is allowed: its Kane energy 2|p|²/m is 2.30 eV, as a mean over polarisations (0.00 across c and 6.9 along c). Another strong transition lies only 0.04 eV higher, and isn't counted.", "The polarisations' onsets lie close together: their spread, from where one reaches 1 per μm to where all do, is 0.04 eV.", "Up to 9 eV, the mean ε₂, smoothed by 0.1 eV, has peaks of 6.2 at 3.1 eV and 12 at 5.6 eV.", "Light of 589 nm lies above the direct gap, so the index there is the real part of a complex one, which we haven't tested and which can change fast with the wavelength. The mean index rises by 0.1934 from 656 to 486 nm, for an Abbe number of 10.6, which doesn't count, since the crystal absorbs at or near those wavelengths.", "Sunlight (AM1.5G) offers 15.6 mA/cm² above the band gap of 1.95 eV, of which a film 500 nm thick on a mirror, with no reflection at its front, absorbs 14.5. With only the radiative loss of a perfect absorber with that gap, a film's efficiency would be 22.1%.", "Spin–orbit coupling, which is left out, narrows the least direct gap by 0.12 eV, and may move the onsets by as much."]}, "run_times": {"this_property": ["HSE06 single point with band energies (7 atoms, 5×5×5 k-mesh, bands at 3 k-points): 42 s on 16 vCPUs (AMD EPYC).", "r²SCAN+rVV10 single point with independent-particle optics, 2 runs (7 atoms, 5×5×5 k-mesh): 24 s (1 k-point for the optics, 12 empty bands) and 2.0 min (33 empty bands, k·p interpolation between the k-points) on 4 vCPUs (AMD EPYC).", "Together these used 21 vCPU-minutes."]}}